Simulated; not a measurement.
{"formula": "Y5Ni6", "space_group": "Cmmm", "property": "plasma frequency and Fermi velocity", "method": {"name": "r²SCAN", "program": "The DFT code and BoltzTraP2 26.3.1", "known_error": "In our tests on 28 metals, its plasma frequencies missed the measured ones by 13% in the median and were mostly too high, most of all in the magnets Fe and FeSn, at 1.7 and 2.6 times the measured."}, "notes": ["BoltzTraP2 interpolated the bands from 466 irreducible k-points. The sums over the Fermi surface are at 300 K, without spin–orbit coupling. The plasma frequency is Drude's, unscreened. All electrons are taken to have one mean free path λ, which isn't calculated. Correlations that make electrons heavier are left out."], "values": {"plasma_frequency_eV": 3.26, "rms_fermi_velocity_1e5_m_per_s": 3.36, "resistivity_times_mean_free_path_1e-16_ohm_m2": 17.0, "lowest_plasma_frequency_eV": 1.99, "highest_plasma_frequency_eV": 3.86, "resistivity_times_mean_free_path_along_best_axis_1e-16_ohm_m2": 12.8, "resistivity_times_mean_free_path_along_worst_axis_1e-16_ohm_m2": 38.3}, "structure": {"cell": {"a": 3.972, "b": 27.673, "c": 3.859}, "sites": [["Y", "2a", 0, 0, 0], ["Y", "4i", 0, 0.3863, 0], ["Y", "4j", 0, 0.1968, 0.5], ["Ni", "4i", 0, 0.2756, 0], ["Ni", "4j", 0, 0.0871, 0.5], ["Ni", "4j", 0, 0.4589, 0.5]], "relaxed_in": "r²SCAN", "starting_structure": "a calculated one from the Alexandria database"}, "ground_state": {"method": "r²SCAN", "program": "dft", "energy_above_hull_meV_per_atom": 7, "magnetic_order": "none"}, "notes_on_the_results": {"notes": ["The plasma frequency is 3.86 eV along c, 3.60 along a and 1.99 along b, with a root mean square of 3.26. On their own k-mesh, these sums have 0.69 states per eV and atom at the Fermi level.", "The resistivity times λ is 12.8 × 10⁻¹⁶ Ω m² along c, 13.8 along a and 38.3 along b, with a harmonic mean of 17.0."]}, "run_times": {"this_property": ["r²SCAN single point with band energies, 5 runs (11 atoms, 196 k-points): from 10 s (bands at 80 k-points) to 42 s (bands at 320 k-points) on 16 vCPUs, summing to 1.9 min.", "BoltzTraP2, band interpolation and Boltzmann transport, 3 runs (11 atoms): from 3 s (9 bands, 80 irreducible k-points) to 5 s (9 bands, 466 irreducible k-points) on 4 vCPUs (AMD EPYC), summing to 11 s.", "Together these used 31 vCPU-minutes."]}}